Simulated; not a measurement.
{"formula": "CsK2AgCl4", "space_group": "Cmcm", "property": "spin–orbit splittings at the band edges", "method": {"name": "r²SCAN with spin–orbit coupling", "program": "dft", "known_error": "In our tests on 11 semiconductors with no atom heavier than tellurium, r²SCAN's split-off energies were typically 5% under the measured ones (in Carrier and Wei, arXiv:cond-mat/0403409), while its gaps are usually too narrow, and its spin splittings have had only one test against measurement (Sakano et al., arXiv:1205.3005)."}, "notes": ["The bands, and so the gap, were made self-consistent with spin–orbit coupling, with no atom moved.", "The crystal has an inversion, which with time reversal keeps every level twofold, so no band's spins are split.", "The remaining notes are on the crystal's structure and ground state.", "r²SCAN+rVV10 puts Cu's and Ag's filled d levels too high, so such a compound's gap is typically 1 to 2 eV too narrow, and can close."], "structure": {"cell": {"a": 4.437, "b": 15.002, "c": 15.053}, "sites": [["Cs", "4c", 0, 0.1145, 0.25], ["K", "8f", 0, 0.3703, 0.0515], ["Ag", "4c", 0, 0.8473, 0.25], ["Cl", "4a", 0, 0, 0], ["Cl", "4c", 0, 0.4364, 0.25], ["Cl", "8f", 0, 0.2617, 0.6189]], "relaxed_in": "r²SCAN+rVV10", "starting_structure": "a calculated one from the Alexandria database"}, "values": {"r²SCAN_gap_without_the_coupling_eV": 3.87, "r²SCAN_gap_with_the_coupling_eV": 3.8, "valence_top_at": "Γ", "conduction_bottom_at": "Γ", "valence_spin_splitting_meV": 0, "valence_spin_splitting_coefficient_α_eV_Å": 0, "conduction_spin_splitting_meV": 0, "conduction_spin_splitting_coefficient_α_eV_Å": 0}, "ground_state": {"method": "r²SCAN+rVV10", "program": "dft", "energy_above_hull_meV_per_atom": 21, "magnetic_order": "none"}, "notes_on_the_results": {"notes": ["Without the coupling, neither edge is a threefold level that lies clear of the other bands, so no split-off energy is given."]}, "run_times": {"this_property": ["r²SCAN single point, 2 runs (16 atoms): 18 s (24 k-points) and 29 s (80 k-points) on 4 vCPUs (Intel Xeon).", "r²SCAN single point with band energies (16 atoms, 24 k-points, bands at 28 k-points): 8 s on 16 vCPUs (AMD EPYC).", "r²SCAN single point with band energies (16 atoms, 24 k-points, bands at 4 k-points): 15 s on 4 vCPUs (AMD EPYC).", "r²SCAN+SOC single point with band energies (16 atoms, 24 k-points, with a search for the band edges over many further k-points): 24 s on 16 vCPUs (Intel Xeon).", "Together these used 13 vCPU-minutes."]}}